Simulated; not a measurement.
{"formula": "InGaO3", "space_group": "R-3", "property": "point defect", "of": {"defect": "In on Ga's site"}, "method": {"name": "r²SCAN supercell at one k-point, searched from several starting structures in PBEsol, corrected for its size, and set against HSE06's band edges", "program": "VASP 6.6.1, with our DFT code for the band edges and the permittivity, and pydefect 0.10.1 for the correction", "known_error": "This sort of defect wasn't checked systematically, but donors' levels deeper than 0.1 eV were 0.4 eV from measured ones on average, and anion vacancies' 0.6 eV; formation energies were 0.5 eV off for Schottky and Frenkel pairs, nearly all in halides, and a like calculation of neutral oxygen vacancies was 0.8 eV off."}, "notes": ["Charges from +2 to −2 were calculated, in a supercell of 80 atoms whose images lie 10.5 Å apart. There, at one mean-value k-point, away from Γ, VASP relaxed 14 defect structures with PBEsol, and then, with r²SCAN, the best at each charge that the defect held. A relaxation stops, often at its first step in the second functional, once it is predicted to gain under 4 meV more in the first or 8 meV in the second, and that gain is counted. One that runs out of steps may have up to 50 meV left. The size correction (after Kumagai and Oba) uses a static permittivity of 12.1 to 16.2 by axis.", "O₂ is taken as no richer than at 1000 K and 1 bar, and all else is at 0 K.", "An electron that might trap itself beside it wasn't sought. Only the nearest neighbours are listed, so longer bonds may be left out. HSE06 often makes so wide a gap too narrow, by a few tenths of an eV or, in the widest, by over 2 eV, so levels may lie further from one edge or both than is given, and one just inside the true gap may be missed. The edges' error also passes into the formation energies of charged states, and of those with a shallow or localised carrier.", "The remaining notes are on the crystal's structure and ground state.", "The gap of an oxide of Zn, Cd, In or tetravalent Sn in r²SCAN is often half the real one."], "caution": "Some of these results are doubtful; see the notes after them.", "structure": {"cell": {"a": 5.226, "c": 14.113}, "sites": [["In", "6c", 0, 0, 0.1382], ["Ga", "6c", 0, 0, 0.3504], ["O", "18f", 0.0223, 0.3797, 0.9216]], "relaxed_in": "r²SCAN", "starting_structure": "a calculated one from the Alexandria database"}, "values": {"host_band_gap_eV": 3.42, "stable_charges": [0], "transition_levels": [], "formation_energy_with_fermi_level_at_valence_band_top_eV": {"0": 0.37}, "formation_energy_with_fermi_level_in_mid_gap_eV": 0.37, "growth_for_these_energies": {"favours_the_defect": "most", "chemical_potentials_from_elements_at_0_K_eV": {"In": 0.0, "Ga": -0.59}, "in_equilibrium_with": ["the phases into which the crystal would decompose, in its place", "solid In₂O₃ from the Materials Project"]}}, "ground_state": {"method": "r²SCAN", "program": "our DFT code", "energy_above_hull_meV_per_atom": 44, "magnetic_order": "none"}, "notes_on_the_results": {"notes": ["Aligned by the mean electrostatic potential, HSE06's valence-band top lies 0.77 eV below r²SCAN's, and its conduction-band bottom 0.21 eV above r²SCAN's, whose gap is 2.44 eV with the supercell's settings. Unless it is said below, a deep level stays put while those edges move, so its depth changes by that edge's shift.", "At a charge of 0, it has 6 O at 2.07 to 2.20 Å, where Ga had 6 O at 1.95 to 2.07 Å. At a charge of +1 the defect has the localised hole. 53% of its orbital is on one O, with 13% on another O nearby. The first O's 2 bonds to Ga, of 1.94 to 2.05 Å, lengthen by 0.05 Å, and its 2 bonds to In, of 2.08 to 2.30 Å, lengthen by between 0.09 and 0.15 Å.", "These energies put the crystal 42 meV per atom above its competing phases of other formulas, so it is taken as level with them, which narrows the chemical potentials' range or fixes them.", "The following capture's numbers are only for information, and aren't settled, since the energy of one of its two charges isn't. At a charge of +1 the defect can capture an electron from the conduction-band bottom, which frees 2.89 eV. The atoms then move, by 2.0 amu^½ Å in mass-weighted distance, and give 0.77 eV to phonons, so the emission peaks at 2.12 eV. Of that relaxation, 0.30 eV is the correction for the cell's size, mostly for the ions' polarisation beyond it. The motion and its forces are only those within the cell. By the forces that set off that motion, the phonons' mean energy is 54 meV, and so the Huang–Rhys factor is 14. That makes the band 0.48 eV wide at half its height in the cold, and 0.54 eV at 300 K. The two states' parabolas cross 1.5 eV up, which is the classical barrier to capture without light. Any error in HSE06's gap passes into these energies.", "A hole traps itself beside it by 0.53 eV, and in the perfect crystal by 0.46 eV, so the defect hardly binds it, and the energy and levels at a charge of +1 aren't counted.", "These numbers aren't settled, and are only for information. With the Fermi level at the valence-band top, the formation energy came out at 1.18 eV at a charge of +2 and −0.16 eV at +1. A localised carrier's energy is from an orbital of the distorted cell without it, and moves with its band edge from r²SCAN to HSE06. Counted from the valence-band top, the runs put the level (+1/0) at 0.53 eV.", "The remaining notes are on the crystal's structure and ground state.", "The crystal lies 44 meV per atom above another structure of this formula, a measured one (COD 4031807) in space group P6_3/mmc."]}, "run_times": {"this_property": ["Our DFT code, r²SCAN single point (10 atoms, 98 k-points): 7 s on 4 vCPUs (AMD EPYC).", "Our DFT code, HSE06 single point with band energies (10 atoms, 98 k-points, bands at 3 k-points): 50 s on 16 vCPUs (AMD EPYC).", "Our DFT code, r²SCAN single point with band energies (10 atoms, 196 k-points, bands at 4 k-points): 9 s on 4 vCPUs (AMD EPYC).", "Our DFT code, r²SCAN DFPT Γ-point phonons, permittivity and Born charges with their ground state (10 atoms, 5×5×5 k-mesh, further k-points of its own for the field's response): 31 s on 16 vCPUs (AMD EPYC).", "pydefect, finite-size charge corrections, 19 runs: 2 to 3 s each on 4 vCPUs, summing to 41 s.", "Its runs, timed or not, include those on the perfect crystal, and any on an element, but not those behind its hull of competing phases."]}}